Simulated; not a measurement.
{"formula": "CsInCl3", "space_group": "I4/m", "property": "an insulator's band gap by Slater's half-occupation idea, a semilocal stand-in for GW", "method": {"name": "the DFT-1/2 method, starting from the crystal as relaxed in r²SCAN+rVV10", "program": "VASP 6.6.1; Quantum ESPRESSO 7.5 for the free atoms' tabulated potentials", "run_in": "PBEsol-1/2", "in_general": "Ferreira, Marques and Teles's method (2008) adds to PBEsol the change in an atom's potential on losing half an electron, cut off to give the widest gap. It is self-consistent, without spin–orbit coupling. Against Tran and Blaha's measured gaps (2017), ours average 0.3 eV too wide for 32 semiconductors (at worst 1.0), and too narrow for five wide-gap oxides (0.5), seven wide-gap halides (1.0), and copper(I) oxide and halides (0.9). Quantum ESPRESSO's atomic code gives that change in the potential, and VASP the levels. Our own scripts trim the change, add it to the PAW data, choose the shells and radii, and find the band edges.", "caveats": ["Its base functional and its rule for d shells were kept here partly because the alternatives overshot measured gaps further, and this crystal may have been among those compared."]}, "caution": "Some of these results are doubtful; see the notes after them.", "values": {"band_gap_in_PBEsol-1/2_in_eV": 2.35, "excess_of_the_least_direct_gap_over_the_band_gap_in_PBEsol-1/2_in_eV": 0.11}, "structure": {"cell": {"a": 16.86, "c": 10.983}, "sites": [["Cs", "4d", 0, 0.5, 0.25], ["Cs", "16i", 0.1095, 0.2113, 0.2206], ["In", "2a", 0, 0, 0], ["In", "2b", 0, 0, 0.5], ["In", "8h", 0.0915, 0.6927, 0], ["In", "8h", 0.2451, 0.4165, 0], ["Cl", "4e", 0, 0, 0.2704], ["Cl", "8h", 0.048, 0.8358, 0], ["Cl", "8h", 0.0513, 0.3523, 0], ["Cl", "8h", 0.1368, 0.5521, 0], ["Cl", "8h", 0.2349, 0.7394, 0], ["Cl", "8h", 0.3631, 0.5619, 0], ["Cl", "16i", 0.0929, 0.698, 0.2328]], "relaxed_in": "r²SCAN+rVV10", "starting_structure": "a calculated one from the Open Quantum Materials Database"}, "notes_on_the_results": {"notes": ["Band gap in PBEsol-1/2, by VASP, on the structure that r²SCAN+rVV10 gave: 2.35 eV, indirect, from the zone-boundary point k = (0.5, 0.5, 0) to the zone-boundary point k = (0.5, 0, 0.5). The least direct gap is 2.47 eV, at the zone-boundary point k = (0.5, 0, 0.5). Here k is in the reciprocal axes of the conventional cell.", "In plain PBEsol, the valence top's projection on the atoms' orbitals is 45% In s and 45% Cl p. Half an electron was taken from each of In 5s and Cl 3p.", "The radii were scanned on a coarser k-mesh, where plain PBEsol gives a gap of 1.80 eV. Each shell was scanned with the other kept shells corrected. With In 5s's potential cut off at 1.84, 2.15 and 2.51 Å, the gap is 2.30, 2.35 and 2.29 eV, against 2.07 without it, so 2.14 Å was taken, at the peak of a curve through those. With Cl 3p's potential cut off at 1.35, 1.58 and 1.85 Å, the gap is 2.28, 2.35 and 2.26 eV, against 1.70 without it, so 1.57 Å was taken, at the peak of a curve through those.", "With the correction, the projection is 47% Cl p and 46% In s at the valence top, and 47% In s, 29% Cl p and 13% In p at the conduction bottom. Both edges have much Cl p in them. The correction lowers all of a shell's orbitals alike, so the method is unreliable for such a gap.", "Band gap in r²SCAN+rVV10 itself, by our DFT code in the ground state: 2.09 eV, indirect, from the zone-boundary point k = (0.5, 0.5, 0) to the zone-boundary point k = (0.5, 0, 0.5)."], "on_the_method": {"caveats": ["With the correction, the projection is 47% Cl p and 46% In s at the valence top, and 47% In s, 29% Cl p and 13% In p at the conduction bottom. Both edges have much Cl p in them. The correction lowers all of a shell's orbitals alike, so the method is unreliable for such a gap."]}}, "run_times": {"this_calculation": ["VASP, PBEsol-1/2 ground state and band-edge search, with the coarser runs that choose the correction (50 atoms, 3×3×3 k-mesh): 8.2 h on 16 vCPUs (AMD EPYC)."]}}